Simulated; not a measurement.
{"formula": "Ca2Mg3Au2", "space_group": "C2/m", "property": "Mössbauer parameters", "of": {"nucleus": "197Au"}, "method": {"name": "r²SCAN", "program": "dft", "known_error": "Those of linear gold(I) were 11 to 38% too small, and those of square-planar gold(III) up to 1.9 mm/s off, most of all where the measured one is near zero."}, "notes": ["Spin–orbit coupling is left out, which can move the gradients at and beside Au. In our tests it moved some heavy elements' by next to nothing, and Bi's in Bi₂Se₃ by over half.", "The line was fitted to shifts from −1.47 to +2.45 mm/s, so one outside that range may be further off."], "values": {"sites": {"Au": {"isomer_shift_mm_per_s": null, "quadrupole_splitting_mm_per_s": 1.08, "Vzz_1e21_V_per_m2": 9.69, "asymmetry": 0.55, "Vzz_axis": "along a"}}}, "structure": {"cell": {"a": 10.799, "b": 4.368, "c": 7.709, "beta": 113.72}, "sites": [["Ca", "4i", 0.3576, 0, 0.2109], ["Mg", "2a", 0, 0, 0], ["Mg", "4i", 0.1371, 0, 0.4385], ["Au", "4i", 0.3525, 0, 0.7901]], "relaxed_in": "r²SCAN", "starting_structure": "a calculated one from the Alexandria database"}, "ground_state": {"method": "r²SCAN", "program": "dft", "energy_above_hull_meV_per_atom": 15, "magnetic_order": "none"}, "notes_on_the_results": {"notes": ["The parameters are for atoms at rest. Velocities are for the γ ray of 77.3 keV. The splitting has the sign of eQVzz, for the ground level's tabulated quadrupole moment Q of +547 mb (Stone, IAEA, INDC(NDS)-0833, 2021).", "At Au the isomer shift comes out as +5.99 mm/s.", "By Löwdin's projections in the DFT code, Au's d orbitals hold 9.77 electrons, and dxy + dx²−y² − (dxz + dyz)/2 − dz² is +0.01, with z along the axis of Vzz. These counts move charge from anions to cations, so they compare only between sites with like neighbours, and to about 0.03 electron. A positive imbalance makes Vzz more positive, but uneven p orbitals, which aren't counted, often outweigh it.", "The isomer shift is against a source in Pt, from the density at the nucleus by a straight line that is fitted to the measured shifts of 12 sites. It misses those by nearly a fifth of their range, so the shift isn't given as a value."]}, "run_times": {"this_property": ["r²SCAN single point with electric field gradients (7 atoms, 2,673 k-points): 39 s on 16 vCPUs (Intel Xeon).", "r²SCAN single point with electric field gradients on a coarser k-mesh as a check (7 atoms, 1,152 k-points): 2.1 min on 4 vCPUs (Intel Xeon).", "r²SCAN single point (7 atoms, 525 k-points): 31 s on 4 vCPUs (AMD EPYC).", "Together these used 21 vCPU-minutes."]}}